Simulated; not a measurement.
{"formula": "Tc2SeS3", "space_group": "P-1", "property": "spin–orbit splittings at the band edges", "method": {"name": "r²SCAN with spin–orbit coupling", "program": "dft", "known_error": "In our tests on 11 semiconductors with no atom heavier than tellurium, r²SCAN's split-off energies were typically 5% under the measured ones (in Carrier and Wei, arXiv:cond-mat/0403409), while its gaps are usually too narrow, and its spin splittings have had only one test against measurement (Sakano et al., arXiv:1205.3005)."}, "notes": ["The bands, and so the gap, were made self-consistent with spin–orbit coupling, with no atom moved.", "The crystal has an inversion, which with time reversal keeps every level twofold, so no band's spins are split.", "Coordinates of k are in the reciprocal axes of the conventional cell."], "caution": "The crystal's structure or ground state is in some doubt; see the notes after the results.", "values": {"r²SCAN_gap_without_the_coupling_eV": 0.88, "r²SCAN_gap_with_the_coupling_eV": 0.86, "valence_top_at": "near k = (0.04, −0.21, 0.21)", "conduction_bottom_at": "zone-boundary point k = (0, 0, 0.5)", "valence_spin_splitting_meV": 0, "valence_spin_splitting_coefficient_α_eV_Å": 0, "conduction_spin_splitting_meV": 0, "conduction_spin_splitting_coefficient_α_eV_Å": 0}, "structure": {"cell": {"a": 6.423, "b": 6.57, "c": 6.418, "alpha": 91.08, "beta": 104.39, "gamma": 118.91}, "sites": [["Tc", "2i", 0.0117, 0.2076, 0.0022], ["Tc", "2i", 0.4368, 0.1875, 0.0067], ["Se", "2i", 0.2528, 0.6305, 0.2172], ["S", "2i", 0.2346, 0.8532, 0.7532], ["S", "2i", 0.2402, 0.1106, 0.2806], ["S", "2i", 0.278, 0.3943, 0.7868]], "relaxed_in": "r²SCAN+rVV10", "starting_structure": "a guess, made by putting other elements into another crystal's structure, and relaxing or resizing it with learned potentials"}, "ground_state": {"method": "r²SCAN+rVV10", "program": "dft", "energy_above_hull_meV_per_atom": 5, "magnetic_order": "none"}, "notes_on_the_results": {"notes": ["Without the coupling, neither edge is a threefold level that lies clear of the other bands, so no split-off energy is given.", "The remaining notes are on the crystal's structure and ground state.", "At its size, the gap in r²SCAN+rVV10 is typically 20 to 40% too narrow, by our tests, and can be under half the real one."]}, "run_times": {"this_property": ["r²SCAN single point (12 atoms, 48 k-points): 19 s on 4 vCPUs (Intel Xeon).", "r²SCAN single point (12 atoms, 180 k-points): 5 s on 16 vCPUs (AMD EPYC).", "r²SCAN single point with band energies, 2 runs (12 atoms, 120 k-points): 7 s (bands at 316 k-points) and 15 s (bands at 67 k-points) on 16 vCPUs.", "r²SCAN+SOC single point with band energies (12 atoms, 80 k-points, with a search for the band edges over many further k-points): 14 s on 16 vCPUs (AMD EPYC).", "Together these used 12 vCPU-minutes."]}}